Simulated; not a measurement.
{"formula": "K2P2O5F2", "space_group": "C2/c", "property": "elastic stiffness", "method": {"name": "r²SCAN, from the stresses under strains of about 1% with the atoms relaxed, at 0 K", "program": "dft", "known_error": "In our tests of r²SCAN on semiconductors and insulators without moments, the bulk modulus was typically 6% from the measured one (167 crystals), and the shear modulus 4%, mostly too high (57)."}, "notes": ["The constants are the independent ones, in Voigt's notation, with x along a and y in the plane of a and b.", "The first three moduli are a polycrystal's, as Hill's means of Reuss's and Voigt's bounds, and they give the sound speeds and the Debye temperature. The hydrostatic bulk modulus is a single crystal's, in the limit of zero pressure. The minimum conductivity is Cahill's estimate of what vibrations alone would carry in the same solid fully disordered, at high temperature, and isn't the crystal's.", "An elastically stable crystal can still have unstable vibrations.", "The remaining notes are on the crystal's structure and ground state.", "The gap in r²SCAN is typically 20 to 30% too narrow, by our tests."], "caution": "Some of these results are doubtful; see the notes after them.", "structure": {"cell": {"a": 12.594, "b": 7.552, "c": 7.229, "beta": 91.77}, "sites": [["K", "8f", 0.1406, 0.1357, 0.3666], ["P", "8f", 0.098, 0.3026, 0.8596], ["O", "4e", 0, 0.604, 0.25], ["O", "8f", 0.0609, 0.2005, 0.0205], ["O", "8f", 0.1707, 0.2164, 0.7291], ["F", "8f", 0.1527, 0.4782, 0.9315]], "relaxed_in": "r²SCAN", "starting_structure": "a measured one from the Crystallography Open Database"}, "values": {"bulk_modulus_GPa": 20.2, "shear_modulus_GPa": 10.2, "young_modulus_GPa": 26.1, "poisson_ratio": 0.28, "elastically_stable": true, "elastic_constants_GPa": {"C11": 44.7, "C12": 11.8, "C13": 10.5, "C22": 33.8, "C23": 14.1, "C33": 54.6, "C44": 9.3, "C55": 11.3, "C66": 6.9, "C15": -11.9, "C25": -4.0, "C35": -4.8, "C46": -3.8}, "density_g_per_cm3": 2.49, "hydrostatic_bulk_modulus_GPa": 17.6, "bulk_modulus_bounds_GPa": [17.6, 22.9], "shear_modulus_bounds_GPa": [8.4, 11.9], "universal_anisotropy_index": 2.4, "bulk_over_shear_modulus": 1.99, "young_moduli_along_x_y_z_GPa": [30.3, 28.2, 47.6], "linear_compressibilities_along_x_y_z_per_TPa": [24.2, 20.8, 11.6], "longitudinal_sound_speed_km_per_s": 3.68, "transverse_sound_speed_km_per_s": 2.02, "mean_sound_speed_km_per_s": 2.25, "debye_temperature_K": 268, "minimum_lattice_thermal_conductivity_W_per_m_K": 0.69}, "ground_state": {"method": "r²SCAN", "program": "dft", "energy_above_hull_meV_per_atom": 0, "magnetic_order": "none"}, "notes_on_the_results": {"notes": ["The crystal is so anisotropic that its polycrystal's shear modulus, and what follows from that, is only a rough guide."]}, "run_times": {"this_property": ["r²SCAN relaxation in a fixed cell for the elastic constants, 9 runs (22 atoms, 60 k-points): from 15 s (5 steps) to 51 s (9 steps) on 16 vCPUs (AMD EPYC), summing to 3.7 min."]}}